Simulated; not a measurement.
{"formula": "PbMn2SnO8", "space_group": "Cmmm", "property": "lattice thermal conductivity", "of": {"temperature_K": 600}, "method": {"name": "the phonons' Boltzmann equation with three-phonon, four-phonon and isotope scattering but none by spins, and wave-like tunnelling between branches, on forces from r²SCAN+U", "program": "The DFT code, phono3py 4.13 and FourPhonon 1.3, with our own scripts for the force constants", "known_error": "In our test of r²SCAN near 300 K on 44 crystals that are bonded in three dimensions, it lay typically 13% above single crystals' measured values and 50% above polycrystals', and one in ten was off by a factor of 2. None of those was a metal or a magnet, or held hydrogen."}, "notes": ["Pb and Sn are ordered here on sites with like surroundings, over which a real sample may mix them at random. The conductivity is the ordered model's. Scattering by disorder is left out, so the disordered alloy's may be several times lower, above all where it mixes unlike masses.", "The conductivity is a mean over directions, for the perfect lattice as it is at 0 K, whether or not that survives to this temperature.", "The force constants were fitted to the forces in 58 randomly displaced supercells, with Born charges found by perturbation theory with PBEsol+U, on the crystal as relaxed in that, with a U of 3.9 eV on Mn.", "The strongest bonds set the cubic forces' share, which says little of a loosely held atom.", "The carriers' medians are weighted by the heat that each mode carries, and that of the free path needn't be the product of the other two. These medians follow whichever modes still carry the heat, so more scattering can raise them.", "Branches are counted from the lowest at each wavevector.", "The phonons' mesh has 686 wavevectors, and a listed mode's share of the heat is that of all its equivalent wavevectors together. The modes nearest Γ also stand for the longer waves that the mesh misses, so their shares, and those of the lowest frequencies, depend on the mesh.", "Tunnelling between branches is in the conductivity, and is left out of the shares of the heat and of the medians.", "The heat capacity and the diffusivity too are the vibrations' alone.", "Wavevectors q are in the reciprocal axes of the conventional cell.", "The vibrations are calculated without spin–orbit coupling, which can shift them with such heavy atoms.", "The remaining notes are on the crystal's structure and ground state.", "In our tests on oxides, the gap in r²SCAN with a U missed measured ones by 0.5 eV on average, and was about as often too wide as too narrow.", "r²SCAN+U can choose the wrong magnetic order, or give one to a crystal that really has none."], "structure": {"cell": {"a": 6.503, "b": 6.615, "c": 6.215}, "sites": [["Pb", "2a", 0, 0, 0], ["Mn", "4l", 0, 0.5, 0.2541], ["Sn", "2d", 0, 0, 0.5], ["O", "4i", 0, 0.3263, 0], ["O", "4j", 0, 0.3183, 0.5], ["O", "8o", 0.2103, 0, 0.2603]], "relaxed_in": "r²SCAN+U (U = 1.7 eV on Mn)", "starting_structure": "a calculated one from the Open Quantum Materials Database"}, "values": {"conductivity_W_per_m_K": 8.5, "conductivity_by_axis_W_per_m_K": {"a": 8.2, "b": 5.8, "c": 12}, "isotopically_pure_conductivity_W_per_m_K": 8.5, "conductivity_in_100_nm_grains_W_per_m_K": 6.4, "conductivity_by_axis_within_one_100_nm_grain_W_per_m_K": {"a": 6.3, "b": 4.1, "c": 8.8}, "frequency_below_which_heat_is_carried_in_100_nm_grains_cm-1": {"50%": 120, "90%": 359}, "percent_of_heat_by_the_lowest_three_branches_in_100_nm_grains": 47, "lattice_thermal_diffusivity_mm2_per_s": 2.5, "isochoric_heat_capacity_MJ_per_m3_K": 3.42, "heat_carriers": {"median_free_path_nm": 15, "median_speed_km_per_s": 3.4, "median_lifetime_ps": 4.9, "percent_of_heat_capacity_that_carries_half_the_heat": 1.9}, "frequency_below_which_heat_is_carried_cm-1": {"50%": 91, "90%": 313}, "percent_of_heat_by_frequency_cm-1": {"0 to 50": 20, "50 to 100": 34, "100 to 150": 15, "150 to 200": 7, "200 to 250": 8, "250 to 300": 4, "300 to 350": 4, "350 to 400": 1, "400 to 450": 1, "450 to 500": 1, "over 500": 4}, "percent_of_heat_by_branch": {"1": 22, "2": 23, "3": 15, "4": 6, "5": 4, "6": 4, "7 to 36": 27}, "modes_that_carry_the_most_heat": [{"branch": 2, "at": "q = (0, 1/7, 0)", "equivalent_wavevectors": 2, "frequency_cm-1": 24, "speed_km_per_s": 3.2, "lifetime_ps": 130, "percent_of_heat": 2.8}, {"branch": 3, "at": "q = (0, 0, 1/7)", "equivalent_wavevectors": 2, "frequency_cm-1": 58, "speed_km_per_s": 7.5, "lifetime_ps": 22, "percent_of_heat": 2.7}, {"branch": 1, "at": "q = (1/7, 1/7, 0)", "equivalent_wavevectors": 4, "frequency_cm-1": 39, "speed_km_per_s": 3.7, "lifetime_ps": 42, "percent_of_heat": 2.0}, {"branch": 2, "at": "q = (1/7, 0, 0)", "equivalent_wavevectors": 2, "frequency_cm-1": 31, "speed_km_per_s": 4.1, "lifetime_ps": 57, "percent_of_heat": 2.0}, {"branch": 1, "at": "q = (0, 0, 1/7)", "equivalent_wavevectors": 2, "frequency_cm-1": 26, "speed_km_per_s": 3.3, "lifetime_ps": 81, "percent_of_heat": 2.0}, {"branch": 2, "at": "q = (0, 0, 1/7)", "equivalent_wavevectors": 2, "frequency_cm-1": 31, "speed_km_per_s": 3.9, "lifetime_ps": 58, "percent_of_heat": 1.9}, {"branch": 1, "at": "q = (1/7, 1/7, 1/7)", "equivalent_wavevectors": 8, "frequency_cm-1": 45, "speed_km_per_s": 3.4, "lifetime_ps": 23, "percent_of_heat": 1.7}, {"branch": 3, "at": "q = (0, 1/7, 1/7)", "equivalent_wavevectors": 4, "frequency_cm-1": 71, "speed_km_per_s": 6.4, "lifetime_ps": 11, "percent_of_heat": 1.6}], "heat_capacity_weighted_anharmonic_linewidth_percent_of_frequency": 2.9, "cubic_forces_at_classical_thermal_displacements_percent_of_harmonic": 19, "four_phonon_percent_of_heat_carrying_phonons_scattering": 13, "tunnelling_percent_of_conductivity": 6}, "ground_state": {"method": "r²SCAN+U", "program": "dft", "energy_above_hull_meV_per_atom": 97, "magnetic_order": "antiferromagnetic"}, "notes_on_the_results": {"notes": ["The forces are those of the antiferromagnetic state that was calculated, at 0 K. Its spins then have less symmetry than the crystal, so the fit averages the force constants over their domains, and misses the harmonic forces by 1.3%. Heat that the spins carry is left out, and so is their scattering of phonons. That scattering would lower the lattice's part, above all where the spins are disordered. In our test at 300 K, MnF₂, MnO and MnTe, and NiO and Fe₂O₃ with a U, came out at 0.7 to 1.4 times their measured conductivities, but Cr₂O₃ at 3.4 times.", "The conductivity would be 18% higher without four-phonon scattering, and 1% lower in the relaxation-time approximation.", "Our own correction for the longest sound waves, which phono3py's mesh samples poorly, gives 11% of the conductivity.", "The grains' walls are taken to scatter every phonon. The conductivity in grains includes 0.55 W/(m K) of tunnelling, which was calculated again with the walls' scattering added to the modes' widths. The values by axis within one grain include tunnelling.", "Tunnelling isn't calculated again for the mean values without four-phonon scattering and with one isotope of each element, but is held at 0.55 W/(m K).", "By the fitted force constants, the lowest optical mode at Γ is 76 cm⁻¹, moving the atoms mostly along a, with 49% of its kinetic energy on Pb, 37% on Sn and 13% on O; and the lowest mode of the waves that double the cell, at the zone-boundary point q = (1, 0, 0), is 58 cm⁻¹, moving the atoms mostly along a, with 79% of its kinetic energy on Pb and 11% on O. A mode can be low because its atoms are heavy, so these shares needn't show which atom is held most loosely.", "A separate calculation of its harmonic spectrum, by frozen waves, found no imaginary mode at its own wavevectors."]}, "run_times": {"this_property": ["Drawing of randomly displaced supercells: 2 s on 4 vCPUs (Intel Xeon).", "r²SCAN+U single point, 62 runs (spin-polarised): from 20 s (72 atoms, 12 k-points) to 2.6 min (120 atoms, 12 k-points) on 16 vCPUs, summing to 63 min.", "PBEsol+U single point, 7 runs (24 atoms, spin-polarised): from 11 s to 19 s (both of those: 16 k-points, light settings) on 4 vCPUs (Intel Xeon), summing to 96 s.", "PBEsol+U single point, 2 runs (24 atoms, spin-polarised): 8 s (140 k-points) and 24 s (128 k-points) on 16 vCPUs.", "PBEsol+U relaxation (24 atoms, 80 k-points, spin-polarised, 9 steps): 15 s on 16 vCPUs (AMD EPYC).", "PBEsol+U search for the lowest filling of the orbitals (24 atoms, 18 k-points, spin-polarised, light settings): 14 s on 4 vCPUs (Intel Xeon).", "PBEsol+U single point with band energies, 2 runs (24 atoms, 140 k-points, spin-polarised): 9 s (bands at 10 k-points) and 35 s (bands at 121 k-points) on 16 vCPUs.", "PBEsol+U DFPT permittivity and Born charges with their ground state (24 atoms, 140 k-points, further k-points of its own for the field's response, spin-polarised): 2.5 min on 16 vCPUs (Intel Xeon).", "phono3py and FourPhonon, phonon Boltzmann transport with three-phonon scattering and randomly sampled four-phonon processes, after a fit of force constants to given forces (12 atoms, 686 three-phonon q-points): 3.5 min on 16 vCPUs (AMD EPYC).", "Together these used 19 vCPU-hours."]}}